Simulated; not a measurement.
{"formula": "V3Sn", "space_group": "Pm-3n", "property": "relaxed structure and ground state", "method": {"name": "r²SCAN0", "program": "dft", "in_general": "The crystal is relaxed with density functional theory in a plane-wave PAW code, using r²SCAN0, a hybrid of r²SCAN with a quarter of exact exchange, with spin. DFT starts from a learned potential's guess (PET-MAD or PET-OMat) where that lies near the starting structure, and from the starting structure too where the guess goes far. A few collinear magnetic orders are tried wherever a moment survives, and the relaxation keeps the starting symmetry unless such an order lowers it. All this is at 0 K, for perfectly ordered crystals, without zero-point energy, spin–orbit coupling, a Hubbard U or long-range dispersion forces. Here r²SCAN relaxes each crystal first and searches its magnetic orders. r²SCAN0 then relaxes it again on a coarser k-mesh, and its energy is corrected to the usual mesh by the change that r²SCAN shows between the two. In HSE06, where we tested it, that leaves an error of about 2 meV per atom in an insulator, and up to 20 in a metal. Where both functionals give a crystal no moments and a gap of over 0.15 eV, and r²SCAN shows that the coarser mesh displaces its structure, that is corrected in the same way."}, "caution": "Some of these results are doubtful; see the notes after them.", "values": {"volume_Å3_per_atom": 16.74, "density_g_per_cm3": 6.73, "formation_energy_eV_per_atom": -0.656, "band_gap_eV": 0.57, "least_direct_gap_eV": 0.94, "magnetic_order": "antiferromagnetic", "net_spin_moment_μB_per_formula_unit": 0.0, "largest_atomic_spin_moment_μB": 2.15}, "structure": {"cell": {"a": 5.116}, "sites": [["V", "6c", 0.25, 0, 0.5], ["Sn", "2a", 0, 0, 0]], "relaxed_in": "r²SCAN0", "starting_structure": "a measured one from the Crystallography Open Database", "before_relaxation": {"space_group": "Pm-3n", "cell": {"a": 4.97}, "sites": [["V", "6c", 0.25, 0, 0.5], ["Sn", "2a", 0, 0, 0]]}}, "measured": ["Measured at an unlisted temperature: a = 4.970 Å (Kanematsu, Transactions of the Japan Institute of Metals, 1986; COD 1540204). The relaxed volume is 9.1% larger."], "notes_on_the_results": {"notes": ["Relaxed V₃Sn: space group Pm-3n, 8 atoms in the primitive cell, 16.74 Å³ per atom, 6.73 g/cm³", "Neighbours: V has 10 V (2 at 2.56 and 8 at 3.13 Å) and 4 Sn at 2.86 Å. Sn has 12 V at 2.86 Å [icosahedron].", "Formation energy: −0.656 eV per atom, from bcc V (space group Im-3m, ferromagnetic in the lowest state that our search found in r²SCAN0, unlike the real metal) and grey Sn (space group Fd-3m).", "Magnetism: antiferromagnetic, with no net moment. Spins are opposed in all of the V–V pairs at 2.56 Å and in half at 3.13 Å. The spins form alternating (111) layers, 1.5 Å apart. The moments within atomic spheres, whose radii are about 0.4 of each atom's shortest bond and so grow with it, are V ±2.15 μB. This order is the lowest that a search in r²SCAN found from 18 collinear starts. r²SCAN0 didn't give both parallel and opposed spins in states that can be compared, so no energy between orders is given. In r²SCAN itself, the best order with opposed spins lies 56 meV per V below the state without moments.", "This order shifts atoms by up to 0.02 Å, which is averaged out in the structure above.", "r²SCAN0 began from r²SCAN's result, and ran on a coarser k-mesh. r²SCAN makes this crystal a metal, unlike r²SCAN0, so it can't correct the energy for that mesh, which may leave it off by a few meV per atom.", "r²SCAN had relaxed the crystal to 15.87 Å³ per atom.", "Band gap (r²SCAN0): 0.57 eV, indirect, from a point near k = (0.2, 0.18, 0.18) to a point near k = (0.48, 0.48, 0.48). The least direct gap is 0.94 eV, at a point near k = (0.2, 0.2, 0.2). Here k is in the reciprocal axes of the conventional cell. On this structure r²SCAN has no gap."]}, "run_times": {"this_calculation": ["r²SCAN single point, 19 runs: from 5 s (8 atoms, 256 k-points, light settings) to 56 s (8 atoms, 686 k-points, spin-polarised) on 4 vCPUs (AMD EPYC), summing to 5.6 min.", "r²SCAN single point, 5 runs (16 atoms, 128 k-points, spin-polarised, light settings): 6 to 15 s each on 16 vCPUs, summing to 41 s.", "r²SCAN relaxation, 4 runs (8 atoms, spin-polarised): from 9 s (500 k-points, 4 steps) to 25 s (256 k-points, 7 steps) on 16 vCPUs, summing to 55 s.", "r²SCAN0 single point, 2 runs (8 atoms, spin-polarised): 57 s (108 k-points) and 65 s (5×5×5 k-mesh) on 16 vCPUs.", "r²SCAN0 single point, 3 runs (8 atoms): from 39 s (5×5×5 k-mesh) to 4.3 min (5×5×5 k-mesh, spin-polarised) on 16 vCPUs, summing to 7.2 min.", "r²SCAN0 relaxation (8 atoms, 5×5×5 k-mesh, spin-polarised, 6 steps): 2.0 min on 16 vCPUs (AMD EPYC).", "r²SCAN single point with band energies, 3 runs (8 atoms, 686 k-points, spin-polarised): from 14 s (bands at 18 k-points) to 58 s (bands at 569 k-points) on 16 vCPUs, summing to 1.8 min.", "r²SCAN0 single point with band energies, 3 runs (8 atoms, 108 k-points, spin-polarised): from 57 s (bands at 11 k-points) to 2.0 min (bands at 12 k-points) on 16 vCPUs (AMD EPYC), summing to 4.0 min.", "Together these used 5.3 vCPU-hours."]}}